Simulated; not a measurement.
{"formula": "DyCo3P2", "space_group": "Pmmn", "property": "orbital make-up of the electronic states", "method": {"name": "r²SCAN, with Löwdin's projections of the states", "program": "our DFT code", "known_error": "In our tests on 61 crystals, our DFT code and VASP agreed within 0.05 eV on a centre and 1 point on a share nine times in ten, but another choice of orbitals often changes a share by 10 to 60% of itself, and typically moves a centre by 0.1 eV, or by 0.3 for an early metal's d and 0.7 for a metal's p."}, "notes": ["Our DFT code projects the states on free atoms' orbitals, made orthogonal by Löwdin's method, and our own script averages over energy, so counts and shares are approximate.", "A shell's centre is the mean energy of the middle 80% of its filled states, over all its element's atoms, and its marks are the means around their 10% and 90% points. Its count includes its share of the bonds, so a formally empty shell has one too.", "Energies are from the Fermi level, and states are counted down to −12 eV, or −17 for Dy 5d and P 3p. A shell may have gaps between its marks, so its centre is a mean and needn't be a level. Weight in a distant band can pull a mark far out, and the centre too.", "Densities of states are of both spins, and are converged to about 5%, except beside narrow peaks and in dips. Those at the Fermi level are averaged over about 0.1 eV, so beside a steep edge they take in its tail.", "The rest of the states lies in shells that aren't named, such as most elements' outer s, or in no orbital, as between the atoms. Most metals' empty p shells aren't projected on, so their neighbours' counts and shares take in part of that weight.", "The d shell of Dy is wide enough to take in part of the neighbours' states, so its weight in the filled states and at the Fermi level can be too high.", "The remaining notes are on the crystal's structure and ground state.", "Dy is calculated as trivalent, with its 4f electrons held in the core, so their moment and levels are left out. Its PAW file is pslibrary's, regenerated with an added f projector that was set by agreement with VASP.", "r²SCAN puts the magnetic metals Cr, Fe and Co too low in energy beside many of their compounds, so one that has been made can seem unstable, most of all where that element is among its competing phases.", "r²SCAN can give a metal moments that are too large, or that the real one lacks, and can choose the wrong order."], "structure": {"origin_choice": 2, "cell": {"a": 3.682, "b": 10.413, "c": 12.1}, "sites": [["Dy", "2a", 0.25, 0.25, 0.0212], ["Dy", "4e", 0.25, 0.0673, 0.294], ["Co", "2a", 0.25, 0.25, 0.4869], ["Co", "2b", 0.25, 0.75, 0.345], ["Co", "2b", 0.25, 0.75, 0.7966], ["Co", "4e", 0.25, 0.1302, 0.7898], ["Co", "4e", 0.25, 0.5465, 0.0693], ["Co", "4e", 0.25, 0.5833, 0.5049], ["P", "2b", 0.25, 0.75, 0.157], ["P", "2b", 0.25, 0.75, 0.6179], ["P", "4e", 0.25, 0.0963, 0.6062], ["P", "4e", 0.25, 0.5603, 0.8848]], "relaxed_in": "r²SCAN", "starting_structure": "a calculated one from the Materials Project"}, "values": {"filled_shells": {"Dy 5d": {"electrons_per_atom": 2.5, "centre_eV": -3.48, "lower_mark_eV": null, "upper_mark_eV": -0.6}, "Co 3d": {"electrons_per_atom": 7.9, "centre_eV": -2.17, "lower_mark_eV": -4.7, "upper_mark_eV": -0.8}, "P 3p": {"electrons_per_atom": 3.7, "centre_eV": -5.13, "lower_mark_eV": -6.9, "upper_mark_eV": -2.5}}, "states_at_the_fermi_level_per_eV_per_atom": 0.43, "mean_states_per_eV_per_atom_in_ranges_from_the_fermi_level": {"−1.5 to 0 eV": 1.02, "−0.3 to 0 eV": 0.42, "0 to 0.3 eV": 0.55, "0 to 1.5 eV": 0.54}, "shares_at_the_fermi_level_percent": {"Co 3d": 62, "Dy 5d": 18, "P 3p": 13, "the rest": 7}, "states_at_the_fermi_level_per_eV_per_atom_of_its_element": {"Dy 5d": 0.45, "Co 3d": 0.53, "P 3p": 0.17}}, "ground_state": {"method": "r²SCAN", "program": "our DFT code", "energy_above_hull_meV_per_atom": 3, "magnetic_order_without_4f_moments": "ferromagnetic"}, "notes_on_the_results": {"notes": ["Part of Dy 5d lies far down, among the s bands, which pull its lower mark down to −9.9 eV, so that isn't given as a value.", "Within 1.5 eV of the Fermi level the density of states, per eV and atom and averaged over about 0.1 eV, is highest (1.93) at the lower end of that range. Within 1.5 eV of the Fermi level it is lowest (0.39) at +1.25 eV."]}, "run_times": {"this_property": ["Our DFT code, r²SCAN single point with density of states (36 atoms, 120 k-points, 756-point k-mesh for the density of states, spin-polarised): 7.7 min on 16 vCPUs (AMD EPYC)."]}}